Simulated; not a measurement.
{"formula": "NbCoGa", "space_group": "P6_3/mmc", "property": "electric field gradients and quadrupole couplings", "method": {"name": "r²SCAN", "program": "dft", "known_error": "In our tests on 74 crystals, none a known magnet or with a U, 83 quadrupole couplings lay typically 10% from the measured ones, but small ones can be far off, and in four salts with nearly degenerate d orbitals Fe's Mössbauer splittings were mostly 1.6 to 3 times too large."}, "notes": ["The gradients are for atoms at rest. Vzz is the tensor's principal value of largest size. A coupling is the size of eQVzz/h, for the isotope's tabulated quadrupole moment Q (Stone, IAEA, INDC(NDS)-0833, 2021).", "The gradients are those of the magnetic state, whose order, uneven filling of the orbitals or slight distortion can give a site a gradient or an asymmetry that the structure's symmetry forbids. Where it makes a site's atoms differ, the largest is given. An NQR line leaves out the hyperfine field of that order, which would split it.", "The remaining notes are on the crystal's structure and ground state.", "r²SCAN puts the magnetic metals Cr, Fe and Co too low in energy beside many of their compounds, so one that has been made can seem unstable, most of all where that element is among its competing phases.", "r²SCAN can give a metal moments that are too large, or that the real one lacks, and can choose the wrong order."], "caution": "Some of these results are doubtful; see the notes after them.", "structure": {"cell": {"a": 4.23, "c": 5.5}, "sites": [["Nb", "2a", 0, 0, 0], ["Co", "2c", "1/3", "2/3", 0.25], ["Ga", "2d", "1/3", "2/3", 0.75]], "relaxed_in": "r²SCAN", "starting_structure": "a calculated one from the Alexandria database"}, "values": {"sites": {"Nb": {"Vzz_1e21_V_per_m2": -9.53, "asymmetry": 0.05, "isotope": "93Nb", "quadrupole_coupling_size_MHz": 73.7, "highest_NQR_line_MHz": 12.3}, "Co": {"Vzz_1e21_V_per_m2": 6.3, "asymmetry": 0.16, "isotope": "59Co", "quadrupole_coupling_size_MHz": 64.0, "highest_NQR_line_MHz": 13.7}, "Ga": {"Vzz_1e21_V_per_m2": 7.16, "asymmetry": 0.04, "Vzz_axis": "along c", "isotope": "69Ga", "quadrupole_coupling_size_MHz": 29.6, "highest_NQR_line_MHz": 14.8}}}, "ground_state": {"method": "r²SCAN", "program": "dft", "energy_above_hull_meV_per_atom": 124, "magnetic_order": "antiferromagnetic"}, "notes_on_the_results": {"notes": ["By Löwdin's projections, Ga's p orbital along the axis of Vzz holds 0.84 electrons, and the two across it 0.92 each on average. These counts move charge from anions to cations, so they compare only between sites with like neighbours, and to about 0.03 electron. In our tests an imbalance of under 0.2 electron followed the gradient poorly.", "At Nb and Co, a coarser mesh of k-points may change the gradient by up to a quarter, or by 0.04 × 10²¹ V/m² where it is small.", "The remaining notes are on the crystal's structure and ground state.", "Another structure of this formula, one from Alexandria in space group P-62m, lies 67 meV per atom below the crystal.", "In its magnetic order, a distortion strains the crystal by up to 0.4% and shifts atoms by up to 0.02 Å, which is averaged out in the structure that is given."]}, "run_times": {"this_property": ["r²SCAN single point with electric field gradients, 2 runs (12 atoms, spin-polarised): 23 s (504 k-points) and 51 s (1,056 k-points) on 16 vCPUs (AMD EPYC).", "r²SCAN single point (12 atoms, 504 k-points, spin-polarised): 30 s on 16 vCPUs (AMD EPYC).", "Together these used 28 vCPU-minutes."]}}